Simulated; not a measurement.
{"formula": "C4H14O8P2Zn", "space_group": "C2/c", "property": "Bader charges", "method": {"name": "r²SCAN+rVV10, with Bader's analysis of the density", "program": "our DFT code", "known_error": "In our tests on over 100 crystals, our DFT code's and VASP's mean charges of an element differed by 0.01 e in the median, and by about 0.3 e at most, in perchlorates, where our DFT code's match a calculation with all the electrons."}, "notes": ["Sites are numbered by element in the order of the structure's list, and are given only where an element's atoms differ by 0.05 e or more.", "A Bader charge is not an oxidation state: in a salt it's usually smaller, and in an alloy it also counts how the atoms share the space.", "Our own script averages the atoms' charges, and gives any maximum of the density on a bond between two like atoms of a non-metal or metalloid to those atoms.", "The remaining notes are on the crystal's structure and ground state.", "The gap in r²SCAN+rVV10 is typically 20 to 30% too narrow, by our tests."], "caution": "The crystal's structure or ground state is in some doubt; see the notes after the results.", "structure": {"cell": {"a": 18.285, "b": 7.991, "c": 8.273, "beta": 116.03}, "sites": [["Zn", "4e", 0, 0.0588, 0.25], ["H", "8f", 0.0506, 0.3085, 0.0421], ["H", "8f", 0.1005, 0.3772, 0.9416], ["H", "8f", 0.1056, 0.4726, 0.6574], ["H", "8f", 0.1596, 0.2659, 0.3744], ["H", "8f", 0.1936, 0.0212, 0.5882], ["H", "8f", 0.2149, 0.3995, 0.5565], ["H", "8f", 0.2467, 0.1581, 0.7706], ["C", "8f", 0.1968, 0.1504, 0.6348], ["C", "8f", 0.2111, 0.2708, 0.5079], ["P", "8f", 0.1043, 0.1914, 0.6513], ["O", "8f", 0.0326, 0.198, 0.4634], ["O", "8f", 0.0945, 0.0671, 0.7785], ["O", "8f", 0.099, 0.3729, 0.0582], ["O", "8f", 0.112, 0.3695, 0.7392]], "relaxed_in": "r²SCAN+rVV10", "starting_structure": "a measured one from the Crystallography Open Database"}, "values": {"mean_charges_e": {"Zn": 1.42, "H": 0.3, "C": -0.34, "P": 3.65, "O": -1.45}, "charges_of_unlike_sites_e": {"H1": 0.64, "H2": 0.64, "H3": 0.68, "H4": 0.03, "H5": 0.07, "H6": 0.0, "H7": 0.06, "C1": -0.72, "C2": 0.04, "O1": -1.52, "O2": -1.52, "O3": -1.26, "O4": -1.49}, "mean_basin_volumes_Å3": {"Zn": 10.9, "H": 4.5, "C": 9.5, "P": 3.5, "O": 18.0}}, "ground_state": {"method": "r²SCAN+rVV10", "program": "our DFT code", "energy_above_hull_meV_per_atom": 42, "magnetic_order": "none"}, "notes_on_the_results": {"notes": ["The basins leave out 3% of the cell, where the density is under 0.001 electrons per bohr³.", "The remaining notes are on the crystal's structure and ground state.", "Its volume ends 6% smaller than in the measured structure from which it began."]}, "run_times": {"this_property": ["Our DFT code, r²SCAN+rVV10 single point with Bader charges (58 atoms, 75 k-points): 41 s on 16 vCPUs (AMD EPYC)."]}}